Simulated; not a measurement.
{"formula": "Rb3NaTe2", "space_group": "Ibam", "property": "effective masses", "method": {"name": "r²SCAN+rVV10 without spin–orbit coupling or phonons, as the bare bands' conductivity masses, averaged over each edge's carriers at 300 K", "program": "The DFT code and BoltzTraP2 26.3.1", "known_error": "We have no test on bands as narrow as its holes', whose masses depend strongly on the functional, and whose real carriers often hop as small polarons, while in our tests the electrons' masses of 12 semiconductors were 8% off HSE06's."}, "notes": ["A carrier's mass is the harmonic mean over directions.", "The distance to the next band is the least at one k-point, among the states within 0.1 eV of the edge.", "Spin–orbit coupling on its heavy atoms can change the masses markedly.", "Coordinates of k are in the reciprocal axes of the conventional cell.", "The remaining notes are on the crystal's structure and ground state.", "The gap in r²SCAN+rVV10 is typically 20 to 30% too narrow, by our tests.", "With spin–orbit coupling a gap in r²SCAN+rVV10 is usually too narrow, so it needn't be nearer the real one than the gap without."], "caution": "Some of these results are doubtful; see the notes after them.", "structure": {"cell": {"a": 7.969, "b": 17.207, "c": 7.384}, "sites": [["Rb", "4a", 0, 0, 0.25], ["Rb", "8j", 0.2246, 0.322, 0], ["Na", "4b", 0.5, 0, 0.25], ["Te", "8j", 0.2152, 0.6141, 0]], "relaxed_in": "r²SCAN+rVV10", "starting_structure": "a calculated one from the Alexandria database"}, "values": {"electron_mass_mₑ": 0.27, "electron_masses_by_direction_mₑ": {"along a": 0.26, "along b": 0.27, "along c": 0.29}, "electron_density_of_states_mass_mₑ": 0.26, "effective_density_of_conduction_states_at_300_K_per_cm3": 3.4e+18, "conduction_bottom_at": "Γ", "distance_to_the_next_conduction_band_eV": 1.11, "hole_mass_mₑ": 6.0, "hole_masses_by_direction_mₑ": {"along c": 3.2, "along a": 6.5, "along b": 36}, "hole_density_of_states_mass_mₑ": 6.8, "effective_density_of_valence_states_at_300_K_per_cm3": 4.5e+20, "valence_top_at": "Γ", "distance_to_the_next_valence_band_eV": 0.0}, "ground_state": {"method": "r²SCAN+rVV10", "program": "dft", "energy_above_hull_meV_per_atom": 42, "magnetic_order": "none"}, "notes_on_the_results": {"notes": ["With spin–orbit coupling the valence top is at the zone-boundary point k = (0, 1, 0), so the holes' masses may differ from these."]}, "run_times": {"this_property": ["r²SCAN+rVV10 single point with band energies, 6 runs (12 atoms, 3×3×3 k-mesh): from 7 s (bands at 26 k-points) to 47 s (bands at 199 k-points) on 16 vCPUs (Intel Xeon), summing to 2.7 min.", "BoltzTraP2, band interpolation and Boltzmann transport (12 atoms, 9 bands, 420 irreducible k-points): 10 s on 4 vCPUs (Intel Xeon).", "Together these used 43 vCPU-minutes."]}}